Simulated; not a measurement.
{"formula": "TiTaN", "space_group": "P4/mmm", "property": "relaxed structure and formation energy", "method": {"name": "r²SCAN", "program": "dft", "known_error": "On compounds other than oxides and halides in our tests, it missed measured formation enthalpies by 0.06 eV per atom and volumes by 1.6% on average. Its competing phases and elements may have used any of our builds. Put on one zero, their energies agreed within 0.13 meV per atom in nine of ten, but about one magnetic run in fifty ended in another state."}, "notes": ["A learned potential took the relaxation's first steps, and DFT finished it. No distortion of lower symmetry was looked for, except any that an order of spins or orbitals brings, so the crystal may be unstable against one.", "The values with spin–orbit coupling rest on a further run, with no atom moved. All the others leave it out.", "The hull is built from a list of measured and predicted phases of these elements, in the same method. Most of those were relaxed by a learned potential and then loosely by DFT, which in a few left the potential's cell as it was.", "In our tests the cohesive energies of 22 transition metals missed by 0.4 eV per atom on average, and a compound carries its elements' errors in proportion.", "The states at the Fermi level are averaged over about 0.1 eV.", "The formation energy is relative to ω-Ti (lower in r²SCAN than its usual form), bcc Ta and N₂ molecules.", "Our list of phases has no other structure of this formula, so none was compared."], "values": {"formation_energy_eV_per_atom": -1.217, "energy_above_hull_meV_per_atom": 91, "cohesive_energy_eV_per_atom": 7.03, "band_gap_eV": 0.0, "states_at_fermi_level_per_eV_per_atom": 0.33, "unenhanced_sommerfeld_coefficient_mJ_per_K2_per_mol_of_atoms": 0.77, "density_g_per_cm3": 10.63, "volume_Å3_per_atom": 12.64, "magnetic_order": "none", "formation_energy_with_spin_orbit_eV_per_atom": -1.218, "band_gap_with_spin_orbit_eV": 0.0, "states_at_fermi_level_with_spin_orbit_per_eV_per_atom": 0.32, "dimensions_of_bonding": 3, "is_polar": false, "nearest_neighbours_Å": {"Ti–N": 2.07, "Ta–N": 2.21}, "neighbours": {"Ti": "4 N at 2.07 Å, 4 Ti at 2.93 Å and 8 Ta at 3.03 Å", "Ta": "2 N at 2.21 Å (180° apart), 4 Ta at 2.93 Å and 8 Ti at 3.03 Å", "N": "4 Ti at 2.07 Å and 2 Ta at 2.21 Å [NTi₄Ta₂ octahedron]"}, "lowest_mixture_of_other_formulas": [{"formula": "Ti6N5", "space_group": "C2/m", "share_of_atoms": 0.611, "formation_energy_eV_per_atom": -1.854, "structure_is_from": "Alexandria"}, {"formula": "Ta8N", "space_group": "I4/mmm", "share_of_atoms": 0.333, "formation_energy_eV_per_atom": -0.352, "structure_is_from": "our own calculations"}, {"formula": "Ta2N", "space_group": "P-31m", "share_of_atoms": 0.056, "formation_energy_eV_per_atom": -1.035, "structure_is_from": "the Materials Project"}], "energy_above_that_mixture_meV_per_atom": 91}, "structure": {"cell": {"a": 2.932, "c": 4.411}, "sites": [["Ti", "1a", 0, 0, 0], ["Ta", "1d", 0.5, 0.5, 0.5], ["N", "1c", 0.5, 0.5, 0]], "relaxed_in": "r²SCAN", "before_relaxation": {"source": "a calculated one from the Alexandria database", "space_group": "P4/mmm", "cell": {"a": 2.952, "c": 4.41}, "sites": [["Ti", "1a", 0, 0, 0], ["Ta", "1d", 0.5, 0.5, 0.5], ["N", "1c", 0.5, 0.5, 0]]}}, "notes_on_the_results": {"notes": ["Through its 4 N, Ti shares edges with 4 Ti, and corners with 4 Ti (Ti–N–Ti 180°). That count leaves out Ta.", "No lower state came from starting with parallel or opposed spins."]}, "run_times": {"relaxation_and_ground_state": ["The learned potential PET-MAD, first guess at the structure, which DFT may not use (3 atoms): 17 s on 4 vCPUs (AMD EPYC).", "r²SCAN single point, 10 runs: from 5 s (3 atoms, 810 k-points, light settings) to 13 s (6 atoms, 400 k-points, spin-polarised, light settings) on 4 vCPUs (AMD EPYC), summing to 74 s.", "r²SCAN relaxation (3 atoms, 972 k-points, 5 steps): 9 s on 4 vCPUs (AMD EPYC).", "r²SCAN relaxation (3 atoms, 5,632 k-points, 6 steps): 9 s on 16 vCPUs (AMD EPYC).", "r²SCAN single point with band energies (3 atoms, 1,210 k-points, bands at 450 k-points): 8 s on 4 vCPUs (AMD EPYC).", "r²SCAN single point with density of states (3 atoms, 4,000 k-points): 14 s on 4 vCPUs (AMD EPYC).", "r²SCAN+SOC single point with density of states (3 atoms, 4,000 k-points): 12 s on 16 vCPUs (AMD EPYC).", "Together these used 14 vCPU-minutes."]}}